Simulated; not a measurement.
{"formula": "La2S3", "space_group": "Pnma", "property": "sound speeds, the Debye temperature, and rough estimates of the thermal conductivity", "method": {"name": "Christoffel's equation for sound, starting from the crystal as relaxed in revPBE", "program": "dft", "run_in": "revPBE", "by_quantity": ["Debye temperature, longitudinal speed of sound, transverse speed of sound: revPBE, from the elastic constants"], "in_general": "The elastic constants, from strained cells in the ground state's own method, give the speeds and the Debye temperature. Cahill's model gives the conductivity of a glass, and Slack's formula a rough one for the crystal, with no scattering calculated and the anharmonicity guessed from Poisson's ratio. In our test on 51 measured crystals, with r²SCAN's elastic constants, Slack's was typically off by a factor of 2.6, either way. The ground state's own program gives the stresses. Our own scripts fit the elastic constants to them, and apply the published formulas."}, "values": {"longitudinal_sound_speed_of_a_polycrystal_in_km/s": 4.62, "shear_sound_speed_of_a_polycrystal_in_km/s": 2.46, "Debye_mean_of_the_sound_speeds_in_km/s": 2.73, "highest_sound_speed_in_any_direction_in_km/s": 5.09, "lowest_sound_speed_in_any_direction_in_km/s": 2.07, "acoustic_impedance_of_a_polycrystal_in_MRayl": 22.3, "Debye_temperature_from_the_elastic_constants_in_K": 276, "least_lattice_thermal_conductivity_at_300_K_by_Cahill's_model_in_W/(m_K)": 0.57, "lattice_thermal_conductivity_at_300_K_by_Slack's_formula_in_W/(m_K)": 2.0}, "structure": {"cell": {"a": 7.694, "b": 4.184, "c": 16.014}, "sites": [["La", "4c", 0.1469, 0.25, 0.2052], ["La", "4c", 0.2639, 0.25, 0.9562], ["S", "4c", 0.0137, 0.25, 0.3912], ["S", "4c", 0.1463, 0.25, 0.7805], ["S", "4c", 0.3718, 0.25, 0.5676]], "relaxed_in": "revPBE", "starting_structure": "a measured one from the Crystallography Open Database"}, "notes_on_the_results": {"notes": ["Sound, from the elastic constants by the DFT code's revPBE: in a polycrystal 4.62 km/s lengthwise and 2.46 in shear, from a bulk modulus of 64.1 GPa, a shear modulus of 29.1 GPa and a density of 4.82 g/cm³. Its acoustic impedance is 22.3 MRayl.", "The three waves' speeds in km/s are 4.16, 2.62 and 2.50 along a; 5.09, 2.62 and 2.49 along b; 4.49, 2.50 and 2.49 along c. Over all directions they range from 2.07 to 5.09.", "Debye temperature: 276 K, from a mean speed of 2.73 km/s, which is over the single crystal's directions and weights the slowest waves most.", "Cahill's model gives 0.57 W/(m K) at 300 K for the conductivity that its lattice would have as a glass, which is roughly the least that it could have.", "Slack's formula gives 2 W/(m K) at 300 K, for 20 atoms in the primitive cell and a Grüneisen parameter of 1.79, which is only guessed from Poisson's ratio, 0.30. No scattering of phonons was calculated."]}, "run_times": {"this_calculation": ["revPBE relaxation in a fixed cell for the elastic constants, 7 runs (20 atoms, 36 k-points): from 7 s (3 steps) to 18 s (6 steps) on 16 vCPUs, summing to 93 s."]}}